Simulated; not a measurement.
{"formula": "Ni12AlSi3", "space_group": "P4/mmm", "property": "magnetic ground state among collinear orders", "method": {"name": "r²SCAN", "program": "dft", "known_error": "On metals of V to Ni other than oxides and halides in our tests, it told rightly whether a magnet has a net moment or is an antiferromagnet in 82 of 96, made strong magnets' net moments 14% too large on average, and gave moments to 13 of 22 that have no magnetic order. Its competing phases and elements may have used any of our builds. Put on one zero, their energies agreed within 0.13 meV per atom in nine of ten, but about one magnetic run in fifty ended in another state."}, "notes": ["The moments are spins alone, and a site's is that within a sphere whose radius is about 0.4 of its atom's shortest bond.", "A label such as Ni1 counts that element's sites, in the structure's order.", "Moments that are too large can reverse the polarisation's sign, as they do in iron.", "In our tests r²SCAN made most magnetic metals' net moments too large, a few by over half. A weak moment can be several times too large, and even a large one may not be real."], "caution": "Some of these results are doubtful; see the notes after them.", "structure": {"cell": {"a": 3.48, "c": 13.921}, "sites": [["Ni", "1a", 0, 0, 0], ["Ni", "1b", 0, 0, 0.5], ["Ni", "2g", 0, 0, 0.253], ["Ni", "4i", 0, 0.5, 0.1293], ["Ni", "4i", 0, 0.5, 0.3761], ["Al", "1c", 0.5, 0.5, 0], ["Si", "1d", 0.5, 0.5, 0.5], ["Si", "2h", 0.5, 0.5, 0.2504]], "relaxed_in": "r²SCAN", "starting_structure": "a calculated one from the Alexandria database"}, "values": {"magnetic_order": "ferromagnetic", "kind_of_order_is_decided_in_this_method": false, "net_moment_μB_per_formula_unit": 1.59, "magnetisation_T": 0.11, "site_moments_μB": {"Ni1": 0.27, "Ni2": 0.09, "Ni3": 0.16, "Ni4": 0.22, "Ni5": 0.1}, "spin_polarisation_at_fermi_level_percent": -73, "list_of_orders": [{"order": "parallel spins", "energy_meV_per_magnetic_atom": 0}, {"order": "spins opposed in all of the Ni3–Ni3 pairs at 6.88 Å", "energy_meV_per_magnetic_atom": 1.4}, {"order": "no moments", "energy_meV_per_magnetic_atom": 7.6}]}, "ground_state": {"method": "r²SCAN", "program": "dft", "energy_above_hull_meV_per_atom": 0}, "notes_on_the_results": {"notes": ["By their coarse meshes of k-points, the list's energies can be several meV off.", "The polarisation is averaged over about 0.1 eV, and is negative since it favours the minority spin.", "The magnetic order is undecided, since the lowest states are too close to rank with confidence. One of them has opposed spins and no net moment, and the values are for another. DFT often gives a metal weak moments that the real one lacks, so this one's may not be real.", "This is the lowest state found from 13 collinear starts. The list's distances and energies, per magnetic atom, are from rougher runs with fewer k-points, on the structure relaxed from parallel spins. With the full k-points, and relaxed only where that promised a gain, the best other state lies 1.1 meV per magnetic atom higher. The atoms that count as magnetic here are 7/12 of the Ni."]}}